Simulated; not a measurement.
{"formula": "CdZr4(PO4)6", "space_group": "R-3", "property": "effective masses", "method": {"name": "r²SCAN without spin–orbit coupling or phonons, as the bare bands' conductivity masses, averaged over each edge's carriers at 300 K", "program": "The DFT code and BoltzTraP2 26.3.1"}, "notes": ["A carrier's mass is the harmonic mean over directions.", "The distance to the next band is the least at one k-point, among the states within 0.1 eV of the edge.", "A density-of-states mass gives the effective density of states at 300 K, and can lie under the conductivity mass where a band isn't parabolic.", "Values are capped at 50 mₑ. A heavier mass is only rough, and the interpolation's noise can make it far too light.", "Coordinates of k are in the reciprocal axes of the conventional cell.", "The remaining notes are on the crystal's structure and ground state.", "The gap in r²SCAN is typically 20 to 30% too narrow, by our tests."], "caution": "Some of these results are doubtful; see the notes after them.", "structure": {"cell": {"a": 8.901, "c": 22.205}, "sites": [["Cd", "3a", 0, 0, 0], ["Zr", "6c", 0, 0, 0.1479], ["Zr", "6c", 0, 0, 0.3643], ["P", "18f", 0.0113, 0.2936, 0.7463], ["O", "18f", 0.0123, 0.1974, 0.8037], ["O", "18f", 0.0259, 0.202, 0.6909], ["O", "18f", 0.028, 0.208, 0.4133], ["O", "18f", 0.0245, 0.8379, 0.9196]], "relaxed_in": "r²SCAN", "starting_structure": "a calculated one from the Materials Project"}, "values": {"electron_mass_mₑ": "over 50", "electron_masses_by_direction_mₑ": {"in the ab plane": "over 50", "along c": "over 50"}, "electron_density_of_states_mass_mₑ": 22, "effective_density_of_conduction_states_at_300_K_per_cm3": 2.5e+21, "conduction_bottom_at": "zone-boundary point k = (0, 0.5, 1)", "distance_to_the_next_conduction_band_eV": 0.31, "hole_mass_mₑ": 3.1, "hole_masses_by_direction_mₑ": {"in the ab plane": 2.1, "along c": 36}, "hole_density_of_states_mass_mₑ": 3.7, "effective_density_of_valence_states_at_300_K_per_cm3": 1.8e+20, "valence_top_at": "Γ", "distance_to_the_next_valence_band_eV": 0.04}, "ground_state": {"method": "r²SCAN", "program": "dft", "energy_above_hull_meV_per_atom": 0, "magnetic_order": "none"}, "notes_on_the_results": {"notes": ["The conduction band comes within 0.02 eV of its bottom at Γ too.", "Electrons, whose edge lies at the zone-boundary point k = (0, 0.5, 1): 79 mₑ in the ab plane and 52 along c, with a harmonic mean of 67. Their band comes within 0.02 eV of that edge at Γ, where the gap counts as direct. Their density-of-states mass, with all bands and valleys, is 21.6 mₑ. At the edge's own wavevector, the next band lies 0.44 eV higher. Among the states within 0.1 eV of the edge, that vertical distance falls to about 0.31 eV."], "on_the_method": {"known_error": "We have no test on bands as narrow as its electrons' and holes', whose masses depend strongly on the functional, and whose real carriers often hop as small polarons."}}, "run_times": {"this_property": ["r²SCAN single point with band energies, 4 runs (35 atoms, 25 k-points): from 13 s (bands at 23 k-points) to 1.7 min (bands at 320 k-points) on 16 vCPUs (AMD EPYC), summing to 3.6 min.", "BoltzTraP2, band interpolation and Boltzmann transport (35 atoms, 9 bands, 141 irreducible k-points): 5 s on 4 vCPUs (AMD EPYC).", "Together these used 58 vCPU-minutes."]}}